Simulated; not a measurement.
{"formula": "La3YSn12", "space_group": "P4/mmm", "property": "electric field gradients and quadrupole couplings", "method": {"name": "r²SCAN", "program": "dft", "known_error": "In our tests on 74 crystals, 83 quadrupole couplings of various elements lay typically 10% from the measured ones, and within 25% four times in five, though small ones can be far off."}, "notes": ["The gradients are for atoms at rest. Vzz is the tensor's principal value of largest size. A coupling is the size of eQVzz/h, for the isotope's tabulated quadrupole moment Q (Stone, IAEA, INDC(NDS)-0833, 2021). A site's number counts its element's sites in the structure's order.", "Spin–orbit coupling is left out, which can move the gradients at and beside Sn. In our tests it moved some heavy elements' by next to nothing, and Bi's in Bi₂Se₃ by over half.", "The remaining notes are on the crystal's structure and ground state.", "r²SCAN puts grey tin, the reference for Sn, about 0.1 eV per atom too far below white tin, the metal (against the real difference in Mehl et al., arXiv:2010.07168). So a metal's formation energy can be about 0.1 eV too high for each Sn atom, as our fit to measured intermetallics also finds, with a wide scatter. That changes its energy above the hull only where elemental Sn is a competing phase."], "caution": "Some of these results are doubtful; see the notes after them.", "values": {"sites": {"La1": {"Vzz_1e21_V_per_m2": 0.1, "asymmetry": 0.0, "Vzz_axis": "along c", "isotope": "139La", "quadrupole_coupling_size_MHz": 0.502, "highest_NQR_line_MHz": 0.107}, "La2": {"Vzz_1e21_V_per_m2": 0.8, "asymmetry": 0.0, "Vzz_axis": "along c", "isotope": "139La", "quadrupole_coupling_size_MHz": 4.0, "highest_NQR_line_MHz": 0.857}, "Y": {"Vzz_1e21_V_per_m2": -1.48, "asymmetry": 0.0}, "Sn1": {"Vzz_1e21_V_per_m2": 17.1, "asymmetry": 0.0}, "Sn2": {"Vzz_1e21_V_per_m2": 11.4, "asymmetry": 0.0}, "Sn3": {"Vzz_1e21_V_per_m2": 17.7, "asymmetry": 0.0}, "Sn4": {"Vzz_1e21_V_per_m2": 17.3, "asymmetry": 0.02}, "Sn5": {"Vzz_1e21_V_per_m2": 17.4, "asymmetry": 0.03}}}, "structure": {"cell": {"a": 4.79, "c": 18.964}, "sites": [["La", "1a", 0, 0, 0], ["La", "2g", 0, 0, 0.2525], ["Y", "1b", 0, 0, 0.5], ["Sn", "1c", 0.5, 0.5, 0], ["Sn", "1d", 0.5, 0.5, 0.5], ["Sn", "2h", 0.5, 0.5, 0.2525], ["Sn", "4i", 0, 0.5, 0.1265], ["Sn", "4i", 0, 0.5, 0.3798]], "relaxed_in": "r²SCAN", "starting_structure": "a calculated one from the Alexandria database"}, "ground_state": {"method": "r²SCAN", "program": "dft", "energy_above_hull_meV_per_atom": 20, "magnetic_order": "none"}, "notes_on_the_results": {"notes": ["At La1, a coarser mesh of k-points changes the gradient by 29%.", "At Y, Sn1, Sn2, Sn3, Sn4 and Sn5, a coarser mesh of k-points may change the gradient by up to a quarter, or by 0.04 × 10²¹ V/m² where it is small."]}, "run_times": {"this_property": ["r²SCAN single point with electric field gradients, 2 runs (16 atoms): 12 s (256 k-points) and 27 s (484 k-points) on 16 vCPUs (AMD EPYC)."]}}